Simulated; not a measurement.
{"formula": "Y3Co2Zn9", "space_group": "Immm", "property": "Bader charges", "method": {"name": "r²SCAN, with Bader's analysis of the density", "program": "our DFT code", "known_error": "In our tests on over 100 crystals, our DFT code's and VASP's mean charges of an element differed by 0.01 e in the median, and by about 0.3 e at most, in perchlorates, where our DFT code's match a calculation with all the electrons."}, "notes": ["Sites are numbered by element in the order of the structure's list, and are given only where an element's atoms differ by 0.05 e or more.", "A Bader charge is not an oxidation state: in a salt it's usually smaller, and in an alloy it also counts how the atoms share the space.", "Our own script averages the atoms' charges, and gives any maximum of the density on a bond between two like atoms of a non-metal or metalloid to those atoms.", "Electrons between the atoms, as in an electride, count as an atom's unless the density has a maximum there.", "The remaining notes are on the crystal's structure and ground state.", "r²SCAN puts the magnetic metals Cr, Fe and Co too low in energy beside many of their compounds, so one that has been made can seem unstable, most of all where that element is among its competing phases.", "r²SCAN can give a metal moments that are too large, or that the real one lacks, and can choose the wrong order."], "values": {"mean_charges_e": {"Y": 1.65, "Co": -0.34, "Zn": -0.47}, "charges_of_unlike_sites_e": {"Zn1": -0.26, "Zn2": -0.45, "Zn3": -0.55}, "mean_basin_volumes_Å3": {"Y": 15.7, "Co": 16.1, "Zn": 17.6}}, "structure": {"cell": {"a": 4.288, "b": 8.737, "c": 12.679}, "sites": [["Y", "2a", 0, 0, 0], ["Y", "4i", 0, 0, 0.3053], ["Co", "4h", 0, 0.1899, 0.5], ["Zn", "2d", 0.5, 0, 0.5], ["Zn", "8l", 0, 0.281, 0.1291], ["Zn", "8l", 0, 0.3577, 0.3397]], "relaxed_in": "r²SCAN", "starting_structure": "a calculated one from the Alexandria database"}, "ground_state": {"method": "r²SCAN", "program": "our DFT code", "energy_above_hull_meV_per_atom": 60, "magnetic_order": "antiferromagnetic"}, "run_times": {"this_property": ["Our DFT code, r²SCAN single point with Bader charges (28 atoms, 200 k-points, spin-polarised): 2.4 min on 16 vCPUs (AMD EPYC)."]}}